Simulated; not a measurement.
{"formula": "Tl3AsSe3", "space_group": "R3m", "property": "relaxed structure and ground state", "method": {"name": "B3LYP", "program": "dft", "in_general": "The crystal is relaxed with density functional theory in a plane-wave PAW code, using B3LYP, a hybrid functional that was fitted to molecules, with a fifth of exact exchange, with spin. DFT starts from a learned potential's guess (PET-MAD or PET-OMat) where that lies near the starting structure, and from the starting structure too where the guess goes far. A few collinear magnetic orders are tried wherever a moment survives, and the relaxation keeps the starting symmetry unless such an order lowers it. All this is at 0 K, for perfectly ordered crystals, without zero-point energy, spin–orbit coupling, a Hubbard U or long-range dispersion forces. Here r²SCAN relaxes each crystal first and searches its magnetic orders. B3LYP then relaxes it again on a coarser k-mesh, and its energy is corrected to the usual mesh by the change that r²SCAN shows between the two. In HSE06, where we tested it, that leaves an error of about 2 meV per atom in an insulator, and up to 20 in a metal. Where both functionals give a crystal no moments and a gap of over 0.15 eV, and r²SCAN shows that the coarser mesh displaces its structure, that is corrected in the same way.", "caveats": ["Spin–orbit coupling, which is left out, may narrow this gap. In our tests on 202 insulators with thallium, pooled over methods from PBE and r²SCAN to hybrids and G₀W₀, it took 0.15 eV off the gap in the median, and up to 1.0."]}, "structure": {"cell": {"a": 10.659, "c": 7.828}, "sites": [["Tl", "9b", 0.1381, 0.8619, 0], ["As", "3a", 0, 0, 0.5344], ["Se", "9b", 0.1196, 0.8804, 0.406]], "relaxed_in": "B3LYP", "starting_structure": "a calculated one from the Materials Project", "before_relaxation": {"space_group": "R3m", "cell": {"a": 10.11, "c": 7.133}, "sites": [["Tl", "9b", 0.1321, 0.8679, 0], ["As", "3a", 0, 0, 0.5914], ["Se", "9b", 0.1235, 0.8765, 0.4455]]}}, "values": {"volume_Å3_per_atom": 36.67, "density_g_per_cm3": 5.98, "formation_energy_eV_per_atom": -0.404, "band_gap_eV": 2.21, "least_direct_gap_eV": 2.55, "magnetic_order": "none"}, "notes_on_the_results": {"notes": ["Relaxed Tl₃AsSe₃: space group R3m, 7 atoms in the primitive cell, 36.67 Å³ per atom, 5.98 g/cm³", "Neighbours: Tl has 3 Se at 3.20 Å [distorted TlSe₃ trigonal pyramid]. As has 3 Se at 2.43 Å [AsSe₃ trigonal pyramid]. Se has 1 As at 2.43 Å and 3 Tl at 3.20 Å.", "Formation energy: −0.404 eV per atom, from hcp Tl (space group P6_3/mmc), grey As (space group R-3m) and trigonal Se (space group P3_121).", "Magnetism: no moments.", "r²SCAN had relaxed the crystal to 30.14 Å³ per atom.", "Band gap (B3LYP): 2.21 eV, indirect, from Γ to a point near k = (0, 1, 0.05). The least direct gap is 2.55 eV, at the zone-boundary point k = (0, 1, 0.5). Spin–orbit coupling, which is left out, may narrow this gap. In our tests on 202 insulators with thallium, pooled over methods from PBE and r²SCAN to hybrids and G₀W₀, it took 0.15 eV off the gap in the median, and up to 1.0. On this structure r²SCAN's gap is 1.45 eV, from Γ to the zone-boundary point k = (0, 1, 0.5), and its least direct gap is 1.74 eV. Here k is in the reciprocal axes of the conventional cell."]}, "run_times": {"this_calculation": ["r²SCAN single point, 3 runs (7 atoms): from 5 s (3×3×3 k-mesh) to 30 s (54 k-points, spin-polarised) on 4 vCPUs, summing to 44 s.", "r²SCAN relaxation, 2 runs (7 atoms): 35 s (54 k-points, 8 steps) and 61 s (6×6×6 k-mesh, 7 steps) on 4 vCPUs (AMD EPYC).", "B3LYP relaxation, 2 runs (7 atoms, 3×3×3 k-mesh): 1.8 min (2 steps) and 3.0 min (15 steps) on 16 vCPUs (AMD EPYC).", "r²SCAN single point with band energies, 2 runs (7 atoms, 54 k-points): 15 s (bands at 20 k-points) and 16 s (bands at 32 k-points) on 4 vCPUs (Intel Xeon).", "B3LYP single point with band energies (7 atoms, 4×4×4 k-mesh, bands at 2 k-points): 71 s on 16 vCPUs (Intel Xeon).", "Together these used 1.8 vCPU-hours."]}}